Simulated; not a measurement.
{"formula": "Ga7Sn", "space_group": "Fm-3m", "property": "electric field gradients and quadrupole couplings", "method": {"name": "r²SCAN", "program": "dft", "known_error": "In our tests on 74 crystals, 83 quadrupole couplings of various elements lay typically 10% from the measured ones, and within 25% four times in five, though small ones can be far off."}, "notes": ["The gradients are for atoms at rest. Vzz is the tensor's principal value of largest size. A coupling is the size of eQVzz/h, for the isotope's tabulated quadrupole moment Q (Stone, IAEA, INDC(NDS)-0833, 2021). A site's number counts its element's sites in the structure's order.", "Spin–orbit coupling is left out, which can move the gradients at and beside Sn. In our tests it moved some heavy elements' by next to nothing, and Bi's in Bi₂Se₃ by over half.", "The remaining notes are on the crystal's structure and ground state.", "r²SCAN puts grey tin, the reference for Sn, about 0.1 eV per atom too far below white tin, the metal (against the real difference in Mehl et al., arXiv:2010.07168). So a metal's formation energy can be about 0.1 eV too high for each Sn atom, as our fit to measured intermetallics also finds, with a wide scatter. That changes its energy above the hull only where elemental Sn is a competing phase."], "caution": "Some of these results are doubtful; see the notes after them.", "values": {"sites": {"Ga1": {"Vzz_1e21_V_per_m2": 0.0}, "Ga2": {"Vzz_1e21_V_per_m2": 0.38, "asymmetry": 0.51, "Vzz_axis": "along ⟨100⟩", "isotope": "69Ga", "quadrupole_coupling_size_MHz": 1.55, "highest_NQR_line_MHz": 0.808}, "Sn": {"Vzz_1e21_V_per_m2": 0.0}}}, "structure": {"cell": {"a": 8.52}, "sites": [["Ga", "4a", 0, 0, 0], ["Ga", "24d", 0, 0.25, 0.25], ["Sn", "4b", 0.5, 0.5, 0.5]], "relaxed_in": "r²SCAN", "starting_structure": "a calculated one from the Alexandria database"}, "ground_state": {"method": "r²SCAN", "program": "dft", "energy_above_hull_meV_per_atom": 188, "magnetic_order": "none"}, "notes_on_the_results": {"notes": ["At Ga2, a coarser mesh of k-points changes the gradient by 6%.", "By Löwdin's projections, Ga2's p orbital along the axis of Vzz holds 0.57 electrons, and the two across it 0.58 each on average. These counts move charge from anions to cations, so they compare only between sites with like neighbours, and to about 0.03 electron. In our tests an imbalance of under 0.2 electron followed the gradient poorly."]}, "run_times": {"this_property": ["r²SCAN single point with electric field gradients, 2 runs (8 atoms): 10 s (11×11×11 k-mesh) and 16 s (14×14×14 k-mesh) on 4 vCPUs (AMD EPYC).", "r²SCAN single point (8 atoms, 8×8×8 k-mesh): 7 s on 4 vCPUs (AMD EPYC).", "Together these used 2.2 vCPU-minutes."]}}